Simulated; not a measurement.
{"formula": "SrZnOTe", "space_group": "P6_3mc", "property": "large polarons", "method": {"name": "r²SCAN, by Fröhlich's model and Feynman's solution of it, from the band masses, the Born charges and the vibrations at Γ", "program": "dft", "known_error": "In our tests on six simple semiconductors and halides, the electrons' coupling lay within 20% of the value that follows from measurements in five (listed by Devreese, arXiv:cond-mat/0004497) and was half of it in CuCl (whose measured phonon we took from memory), and holes, edges of d or f bands and compounds of Pb, Bi or Po weren't tested."}, "notes": ["Spin–orbit coupling is left out. Where an edge is made of the levels of Te, other than s levels, it can change that carrier's mass severalfold, and the other values change with the mass.", "Masses are in electron masses, at the polar phonons' energy from each band edge, and α is the Fröhlich coupling. The model leaves out short-range forces, which can trap a carrier whatever its α.", "The remaining notes are on the crystal's structure and ground state.", "The gap of an oxide of Zn, Cd, In or tetravalent Sn in r²SCAN is often half the real one.", "With spin–orbit coupling a gap in r²SCAN is usually too narrow, so it needn't be nearer the real one than the gap without."], "values": {"electron_frohlich_coupling": 0.924, "electron_polaron_binding_meV": 31, "electron_polaron_mass_m_e": 0.27, "hole_frohlich_coupling": 1.65, "hole_polaron_binding_meV": 55, "hole_polaron_mass_m_e": 0.99, "mean_longitudinal_polar_phonon_meV": 33}, "structure": {"cell": {"a": 4.185, "c": 12.374}, "sites": [["Sr", "2b", "1/3", "2/3", 0], ["Zn", "2a", 0, 0, 0.1993], ["O", "2a", 0, 0, 0.0463], ["Te", "2b", "1/3", "2/3", 0.2878]], "relaxed_in": "r²SCAN", "starting_structure": "a calculated one, made by putting other elements into a structure from the Materials Project or the Crystallography Open Database and relaxing it with the learned potential PET-OMat"}, "ground_state": {"method": "r²SCAN", "program": "dft", "energy_above_hull_meV_per_atom": 12, "magnetic_order": "none"}, "notes_on_the_results": {"notes": ["ε∞ is 5.45 and ε₀ is 10.9, and 1/ε∞ − 1/ε₀, as a mean over directions, is 0.0929. The longitudinal polar modes that screen most lie between 17 and 69 meV. One mean stands for them only roughly.", "Electrons, at Γ: the conductivity mass is 0.23, and α uses ⟨√m⟩² = 0.22. Summed over the polar modes, α is 0.92, and with a mean phonon of 33 meV the length √(ħ/2mω) is 22.9 Å. The polaron is bound by 30.6 meV, and its mass is 0.27.", "Holes, at Γ: the conductivity mass is 0.68, and α uses ⟨√m⟩² = 0.66, over 2 bands. Summed over the polar modes, α is 1.65, and with a mean phonon of 33 meV the length √(ħ/2mω) is 13.3 Å. The polaron is bound by 55.0 meV, and its mass is 0.99. With the band's anisotropy, the coupling adds to the polaron's mass, to first order, as α = 1.97 would in a round band. The bands' mixing, which is left out, would make the polaron heavier. By direction and band, the masses run from about 0.14 to 3.7 or more, so one mass stands for them only roughly.", "Each band within 0.12 eV of an edge is calculated out to 0.4 Å⁻¹ from it, and interpolated smoothly between the calculated directions. The conductivity mass is from the carriers' mean squared speed in those bands, by Boltzmann's weights. Their kT is set to two fifths of the phonons' energy, so that a parabolic band's current would be carried at that energy.", "For the coupling and the range of masses, a band is taken as a parabola in each direction, which understates α and the polaron's mass where it flattens further out. Where it doesn't reach the phonons' energy, the parabola is fitted where it comes nearest to that, and is rough. In the coupling, a split-off band counts by its Boltzmann factor at 300 K, or is left out if it's over 0.04 eV away and flat in some direction. A polaron's mass is the conductivity mass times the factor that Feynman's whole solution gives for the ellipsoid that best fits its band."]}, "run_times": {"this_property": ["r²SCAN DFPT Γ-point phonons, permittivity and Born charges with their ground state (8 atoms, 147 k-points, 243-point k-mesh for the density and further k-points of its own for the field's response): 52 s on 16 vCPUs (AMD EPYC).", "r²SCAN single point with band energies (8 atoms, 72 k-points, bands at 42 k-points): 20 s on 4 vCPUs (Intel Xeon).", "r²SCAN single point with band energies (8 atoms, 72 k-points, bands at 169 k-points): 35 s on 4 vCPUs (Intel Xeon).", "Together these used 18 vCPU-minutes."]}}